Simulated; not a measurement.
{"formula": "SrSn2Se3", "space_group": "Pmc2_1", "property": "band gap", "method": {"name": "HSE06, without phonons or spin–orbit coupling, but for the values that name the coupling", "program": "dft", "known_error": "In our tests on 27 semiconductors to which it gave under 1 eV, HSE06 missed the measured gap by 0.2 eV on average."}, "notes": ["The change that spin–orbit coupling makes to the gap is from HSE06 made self-consistent with it."], "structure": {"cell": {"a": 4.049, "b": 11.112, "c": 7.502}, "sites": [["Sr", "2a", 0, 0.1316, 0], ["Sn", "2a", 0, 0.1807, 0.4656], ["Sn", "2b", 0.5, 0.4973, 0.5045], ["Se", "2a", 0, 0.3705, 0.6902], ["Se", "2b", 0.5, 0.0637, 0.6903], ["Se", "2b", 0.5, 0.2943, 0.208]], "relaxed_in": "r²SCAN+rVV10", "starting_structure": "a calculated one from the Alexandria database"}, "values": {"band_gap_eV": 0.69, "gap_type": "direct", "valence_top_at": "Γ", "conduction_bottom_at": "Γ", "least_direct_gap_eV": 0.69, "band_gap_with_spin_orbit_eV": 0.67, "least_direct_gap_with_spin_orbit_eV": 0.67}, "ground_state": {"method": "r²SCAN+rVV10", "program": "dft", "energy_above_hull_meV_per_atom": 108, "band_gap_eV": 0.52, "band_gap_with_spin_orbit_eV": 0.5, "magnetic_order": "none"}, "notes_on_the_results": {"notes": ["The remaining notes are on the crystal's structure and ground state.", "Another structure of this formula, one from Alexandria in space group Immm, lies 52 meV per atom below the crystal."]}, "run_times": {"this_property": ["HSE06 single point with band energies (12 atoms, 48 k-points, bands at 3 k-points): 30 s on 16 vCPUs (AMD EPYC).", "HSE06 single point (12 atoms, 18 k-points): 21 s on 16 vCPUs (Intel Xeon).", "HSE06+SOC single point (12 atoms, 18 k-points): 92 s on 16 vCPUs (AMD EPYC).", "Together these used 38 vCPU-minutes."]}}